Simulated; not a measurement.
{"fragment": "NH2NH", "formula": "H3N2", "covered_by": "F*, 12 in the cell, or 11.6 a nm²", "face": "Ir(111)", "about": "Part of a network of reactions for the thermal atomic layer deposition of Ir on itself. The slab was cut from the crystal at rev-vdW-DF2's lattice (a = 3.859 Å), and is 11.1 Å thick, with its lowest 67% of atoms held. In rev-vdW-DF2's tests of this slab with Cl, CO and an adatom, a finer k-mesh than the energies' moved an energy of adsorption by up to 0.02 eV (1.0%), a wider cell (where the site was the same) by 0.05 eV (2.3%), and more held layers by 0.06 eV (2.9%), where the percentages are of those energies' mean size.", "method": "Plane-wave PAW DFT in our DFT code. rev-vdW-DF2 made the structures and vibrations, from starts that learned potentials proposed, and r²SCAN+rVV10, optB88-vdW and RPBE are single points on those structures. optB88-vdW is close kin to rev-vdW-DF2, so their agreement shows little. RPBE has no dispersion, so it binds large fragments too weakly, to the slab and to each other. A star marks what is adsorbed. Energies are electronic, with no zero-point energy unless they say so. PET-MAD ran with D3 dispersion. The slab is Ir96, with its lowest 64 atoms held, in a cell of 1.03 nm² by 27.5 Å, with a dipole correction. Its k-mesh is 2×2 shifted for structures and 3×3 shifted for energies, which are extrapolated from a Gaussian smearing of 0.2 eV. Each energy had a search for lower electronic states. rev-vdW-DF2's also tested for a magnet, and the other methods have spin only where it found one. In a bond or a structure the slab's atoms are marked (s) and the layer's (l), and z is from the slab's highest atom under the layer alone. Atoms count as bonded within 1.22 times the sum of their covalent radii plus 0.1 Å, and hollows of different stacking aren't told apart. Wavenumbers are with the slab held still, so by the reduced mass the stretch of a bond to one of its atoms is too low, by up to about half where that atom is much the lighter. The layer is held still too, so the stretch of a heavy atom's bond to one of its light atoms can be several times too low. The layer's copies are spectators, and whatever the equation names is added to them. Every structure has that same count, which stay whole on the slab but are arranged anew, and its energy is taken against the layer alone, as its own search arranged it, which needn't be the lowest way. What is added can squeeze the spectators into the rest of a small cell, which can cost more than on a wide face at this coverage. Only a metal atom that is added, bare or in a complex, may bond to spectators, and not if one of its ligands is their like. Any other bond to one counts as another species, and so as another step. Whether such a layer would form, or last at a process's temperature, isn't tested here.", "the_layer_alone_in_rev-vdW-DF2": {"copies_by_their_bonds": {"F to 1 Ir": 12}}, "known_errors": ["Against 9 binding energies of H, O and small molecules on Ru, Rh and Ir, derived from measurements, the mean absolute error was 0.33 eV (29% of the mean size) in rev-vdW-DF2, 0.49 (43%) in r²SCAN+rVV10, 0.33 (29%) in optB88-vdW and 0.29 (25%) in RPBE. In rev-vdW-DF2, all of them were too strong. RPBE's error is mostly that of NH₃ and two alkanes, which it binds too weakly or not at all. In rev-vdW-DF2, 7 differences between them of over 0.2 eV (0.61 on average) were 25% off, and 100% had the right sign. So rev-vdW-DF2 missed our pass mark (0.2 eV and 25%, with differences under 50% off and 85% right in sign). Trends between faces are barely tested. No measured case had a halogen, a precursor or a large ligand, or was on Mo or a compound.", "That check is of clean faces. Among spectators only two values were checked, water's binding among O on Ru and CO's barrier to burning among O on Rh (with 0.44 of a layer, against the measured 0.5), and the mean absolute error was 0.18 eV (20% of the mean size) in rev-vdW-DF2, 0.33 (37%) in r²SCAN+rVV10, 0.18 (21%) in optB88-vdW and 0.27 (30%) in RPBE. These are too few for a pass.", "A lower arrangement may exist. A fragment that is no step's reactant has seldom had such a start.", "Of 161 random states and tops on covered faces, a search twice as long from another seed found one lower by over 0.1 eV for 29 (18%), by 1.12 eV at most, and only a higher one for 25. It found one for 1 of the 2 that had none.", "In 14 random cases with no spin in the narrower cells, VASP's r²SCAN+rVV10 gave the saddles' heights over their two ends within 0.008 eV of this program's on average (1.0% of their mean size), and 0.04 eV at worst."], "search": "The learned potential PET-MAD relaxed 72 starts, and then 32 changes to the lowest. Another learned potential relaxed the lowest again. DFT relaxed 3 of the proposed structures.", "reaction": "2 NH3(g) → NH2NH* + 1.5 H2(g)", "its_energy_eV": {"covered": {"rev-vdW-DF2": -1.26, "r²SCAN+rVV10": -1.41, "optB88-vdW": -1.25, "RPBE": 0.0, "range": "1.41 eV, 144% of their mean size (0.16 eV without RPBE)", "signs": "too near zero to tell"}, "clean": {"rev-vdW-DF2": 0.34, "r²SCAN+rVV10": 0.27, "optB88-vdW": 0.41, "RPBE": 1.41}}, "rise_from_the_clean_face_eV": {"rev-vdW-DF2": -1.61, "r²SCAN+rVV10": -1.68, "optB88-vdW": -1.66, "RPBE": -1.41, "range": "0.27 eV, 17% of their mean size (0.07 eV without RPBE)", "signs": "agree"}, "in_rev-vdW-DF2": {"bonded": "N to 2 Ir; N to 1 Ir", "bonded_on_the_clean_face": "N to 2 Ir; N to 1 Ir", "bonds_to_the_slab_Å": {"N1–Ir(s)": [2.1, 2.11], "N3–Ir(s)": [2.1]}, "own_bonds_Å": {"N1–H2": 1.04, "N1–N3": 1.44, "N3–H4": 1.04, "N3–H5": 1.04}, "bader_charge_e": 0.15, "bader_charges_e": {"N1": -0.63, "H2": 0.47, "N3": -0.67, "H4": 0.49, "H5": 0.49}, "work_function_eV": {"the_layer_alone": 8.29, "with_it": 7.39}, "wavenumbers_cm-1": "274 278 390 468 571 805 843 944 1104 1214 1248 1508 3065 3166 3223", "to_the_nearest_spectators_Å": ["H4–F(l) 1.82", "H5–F(l) 1.82", "H2–F(l) 1.98"], "structure_Å": "N1 0.00 0.00 1.59; H2 -0.58 -0.34 2.38; N3 1.21 0.70 1.93; H4 1.02 1.61 2.41; H5 1.90 0.07 2.41; Ir(s) 0.38 -1.29 -0.02; Ir(s) -0.95 0.98 -0.01; Ir(s) 1.79 1.04 -0.06; F(l) 0.41 3.26 1.93; F(l) 3.03 -1.27 1.93; F(l) -2.30 -1.24 1.94"}, "run_times": ["a search for a fragment's layers with the learned potential PET-MAD (118 atoms): 2,085 s on 16 vCPUs (AMD EPYC).", "anneals by molecular dynamics, and relaxations with a learned potential, and not DFT (108 atoms): 127 s on one shared H100.", "relaxations with a learned potential, and not DFT, 2 runs (108 to 113 atoms): 1 to 2 s each on one shared H100.", "rev-vdW-DF2 relaxation of a slab in our DFT code, 7 runs (108 to 113 atoms): 71 to 159 s each on 16 vCPUs (AMD EPYC, Intel Xeon).", "rev-vdW-DF2 single point on a slab in our DFT code, with a search for lower electronic states, 3 runs (108 to 113 atoms): 63 to 620 s each on 16 vCPUs (AMD EPYC).", "a search for a fragment's poses with the learned potential PET-MAD (101 atoms): 131 s on 16 vCPUs (AMD EPYC).", "a search for a fragment's poses among spectators with the learned potential PET-MAD (113 atoms): 341 s on 16 vCPUs (AMD EPYC).", "r²SCAN+rVV10 single point on a slab in our DFT code, with a search for lower electronic states, 2 runs (108 to 113 atoms): 271 to 305 s each on 16 vCPUs (AMD EPYC).", "optB88-vdW single point on a slab in our DFT code, with a search for lower electronic states, 2 runs (108 to 113 atoms): 67 to 103 s each on 16 vCPUs (AMD EPYC).", "RPBE single point on a slab in our DFT code, with a search for lower electronic states, 2 runs (108 to 113 atoms): 52 to 77 s each on 16 vCPUs (AMD EPYC).", "rev-vdW-DF2 force constants of an adsorbate by finite differences in our DFT code (113 atoms): 816 s on 16 vCPUs (AMD EPYC)."]}